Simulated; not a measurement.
{"formula": "Sc6Pt5Ag", "space_group": "Immm", "property": "Bader charges", "method": {"name": "r²SCAN, with Bader's analysis of the density", "program": "our DFT code", "known_error": "In our tests on over 100 crystals, our DFT code's and VASP's mean charges of an element differed by 0.01 e in the median, and by about 0.3 e at most, in perchlorates, where our DFT code's match a calculation with all the electrons."}, "notes": ["Sites are numbered by element in the order of the structure's list, and are given only where an element's atoms differ by 0.05 e or more.", "A Bader charge is not an oxidation state: in a salt it's usually smaller, and in an alloy it also counts how the atoms share the space.", "Our own script averages the atoms' charges, and gives any maximum of the density on a bond between two like atoms of a non-metal or metalloid to those atoms.", "Electrons between the atoms, as in an electride, count as an atom's unless the density has a maximum there.", "The values leave out spin–orbit coupling."], "structure": {"cell": {"a": 4.655, "b": 6.641, "c": 13.976}, "sites": [["Sc", "4g", 0, 0.2413, 0], ["Sc", "8l", 0, 0.2546, 0.3307], ["Pt", "2b", 0, 0.5, 0.5], ["Pt", "4i", 0, 0, 0.1717], ["Pt", "4j", 0.5, 0, 0.3406], ["Ag", "2c", 0.5, 0.5, 0]], "relaxed_in": "r²SCAN", "starting_structure": "a calculated one from the Alexandria database"}, "values": {"mean_charges_e": {"Sc": 1.66, "Pt": -1.81, "Ag": -0.93}, "charges_of_unlike_sites_e": {"Pt1": -1.91, "Pt2": -1.75, "Pt3": -1.82}, "mean_basin_volumes_Å3": {"Sc": 10.3, "Pt": 26.4, "Ag": 22.0}}, "ground_state": {"method": "r²SCAN", "program": "our DFT code", "energy_above_hull_meV_per_atom": 9, "magnetic_order": "none"}, "run_times": {"this_property": ["Our DFT code, r²SCAN single point with Bader charges (12 atoms, 432 k-points): 13 s on 16 vCPUs (AMD EPYC)."]}}